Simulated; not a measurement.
{"formula": "Cs2CrBr6", "space_group": "Fm-3m", "property": "magnetic ground state among collinear orders", "method": {"name": "r²SCAN+U+rVV10 (U = 1 eV on Cr)", "program": "dft", "known_error": "On oxides and halides with a U in our tests, it told rightly whether a magnet has a net moment or is an antiferromagnet in 158 of 184, missed measured ordered moments by 0.3 μB on average, and gave an order to 10 of 11 that really have none. Its competing phases and elements may have used any of our builds. Put on one zero, their energies agreed within 0.13 meV per atom in nine of ten, but about one magnetic run in fifty ended in another state."}, "notes": ["The moments are spins alone, and a site's is that within a sphere whose radius is about 0.4 of its atom's shortest bond."], "caution": "Some of these results are doubtful; see the notes after them.", "values": {"magnetic_order": "antiferromagnetic", "kind_of_order_is_decided_in_this_method": false, "net_moment_μB_per_formula_unit": 0.0, "site_moments_μB": {"Cr": [2.88, -2.88]}, "list_of_orders": [{"order": "parallel spins", "energy_meV_per_magnetic_atom": 0}, {"order": "the ground state's order (spins opposed in half of the Cr–Cr pairs at 7.46 Å)", "energy_meV_per_magnetic_atom": 7.1}, {"order": "spins opposed in 2/3 of the Cr–Cr pairs at 7.46 Å", "energy_meV_per_magnetic_atom": 8.1}, {"order": "no moments", "energy_meV_per_magnetic_atom": 2441}]}, "structure": {"cell": {"a": 10.549}, "sites": [["Cs", "8c", 0.25, 0.25, 0.25], ["Cr", "4a", 0, 0, 0], ["Br", "24e", 0.238, 0, 0]], "relaxed_in": "r²SCAN+U+rVV10 (U = 1 eV on Cr)", "starting_structure": "a calculated one from the Alexandria database"}, "ground_state": {"method": "r²SCAN+U+rVV10", "program": "dft", "energy_above_hull_meV_per_atom": 64}, "notes_on_the_results": {"notes": ["By their coarse meshes of k-points, the list's energies can be several meV off.", "The magnetic order is undecided, since the lowest states are too close to rank with confidence. One of them has a net moment of 3.5 μB per formula unit, and the values are for another. Spins are opposed in half of the Cr–Cr pairs at 7.46 Å and in all at 10.55 Å. The spins form alternating (111) layers, 6.1 Å apart. With its spins parallel, the net moment is 3.49 μB per formula unit, which counts the spin outside the spheres too.", "This is the lowest state found from eight collinear starts. The list's distances and energies, per Cr, are from rougher runs with fewer k-points, on the structure relaxed from parallel spins. With the full k-points, and relaxed only where that promised a gain, this state lies 3.3 meV per Cr below parallel spins. Relaxing this order promised next to no gain, so its structure is the one to which the parallel start relaxed.", "The electrons with a U may settle in several states, and this is the lowest that a search found in this cell.", "The crystal comes out as a metal with its U, which suits insulators: a U favours moments, and an order of charges or orbitals that would open a gap can be missed."]}}